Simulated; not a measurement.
{"formula": "Mg3Ag2Al7", "space_group": "R-3m", "property": "plasma frequency and Fermi velocity", "method": {"name": "r²SCAN", "program": "The DFT code and BoltzTraP2 26.3.1", "known_error": "In our tests on 28 metals, its plasma frequencies missed the measured ones by 13% in the median and were mostly too high, most of all in the magnets Fe and FeSn, at 1.7 and 2.6 times the measured."}, "notes": ["BoltzTraP2 interpolated the bands from 728 irreducible k-points. The sums over the Fermi surface are at 300 K, without spin–orbit coupling. The plasma frequency is Drude's, unscreened. All electrons are taken to have one mean free path λ, which isn't calculated. Correlations that make electrons heavier are left out."], "values": {"plasma_frequency_eV": 5.96, "rms_fermi_velocity_1e5_m_per_s": 8.99, "resistivity_times_mean_free_path_1e-16_ohm_m2": 13.3, "lowest_plasma_frequency_eV": 3.74, "highest_plasma_frequency_eV": 6.8, "resistivity_times_mean_free_path_along_best_axis_1e-16_ohm_m2": 10.5, "resistivity_times_mean_free_path_along_worst_axis_1e-16_ohm_m2": 28.0}, "structure": {"cell": {"a": 5.424, "c": 25.876}, "sites": [["Mg", "3a", 0, 0, 0], ["Mg", "6c", 0, 0, 0.143], ["Ag", "6c", 0, 0, 0.3346], ["Al", "3b", 0, 0, 0.5], ["Al", "18h", 0.164, 0.836, 0.2485]], "relaxed_in": "r²SCAN", "starting_structure": "a calculated one from the Alexandria database"}, "ground_state": {"method": "r²SCAN", "program": "dft", "energy_above_hull_meV_per_atom": 83, "magnetic_order": "none"}, "notes_on_the_results": {"notes": ["The plasma frequency is 6.80 eV in the ab plane and 3.74 along c, with a root mean square of 5.96. On their own k-mesh, these sums have 0.31 states per eV and atom at the Fermi level.", "The resistivity times λ is 10.5 × 10⁻¹⁶ Ω m² in the ab plane and 28.0 along c, with a harmonic mean of 13.3."]}, "run_times": {"this_property": ["r²SCAN single point with band energies (12 atoms, 242 k-points, bands at 48 k-points): 11 s on 4 vCPUs (Intel Xeon).", "r²SCAN single point with band energies, 6 runs (12 atoms, 242 k-points): from 9 s (bands at 132 k-points) to 17 s (bands at 728 k-points) on 16 vCPUs, summing to 83 s.", "BoltzTraP2, band interpolation and Boltzmann transport, 4 runs (12 atoms): from 6 s (6 bands, 48 irreducible k-points) to 12 s (7 bands, 728 irreducible k-points) on 4 vCPUs (AMD EPYC), summing to 38 s.", "Together these used 25 vCPU-minutes."]}}